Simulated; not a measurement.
{"formula": "Pb4MnSb6S14", "space_group": "P2_1/c", "property": "band gap and magnetic moments under pressure", "method": {"name": "r²SCAN, from cells of slightly less and more volume with the shape and atoms relaxed, at 0 K", "program": "dft", "known_error": "In our tests of r²SCAN on nine mostly stiff crystals without moments, the gap's dE/d ln V was on average 1.0 eV from the measured one and its dE/dP 7 meV per GPa, though a soft crystal's error per GPa can be many times that, and those tests say nothing of a magnet's slopes."}, "notes": ["The slopes leave out spin–orbit coupling, which can change them.", "The remaining notes are on the crystal's structure and ground state.", "r²SCAN can choose the wrong magnetic order, or give one to a crystal that really has none."], "caution": "The crystal's structure or ground state is in some doubt; see the notes after the results.", "values": {"gap_slope_with_pressure_meV_per_GPa": -109, "gap_slope_with_log_volume_eV": 3.05, "least_direct_gap_slope_with_log_volume_eV": 3.06, "log_moment_slope_with_log_volume": 0.09, "hydrostatic_bulk_modulus_GPa": 28.1}, "structure": {"cell": {"a": 4.1, "b": 19.448, "c": 15.865, "beta": 92.52}, "sites": [["Pb", "4e", 0.0498, 0.1409, 0.1836], ["Pb", "4e", 0.0852, 0.2459, 0.4217], ["Mn", "2a", 0, 0, 0], ["Sb", "4e", 0.3336, 0.6614, 0.877], ["Sb", "4e", 0.3472, 0.5555, 0.1044], ["Sb", "4e", 0.3868, 0.0577, 0.8143], ["S", "4e", 0.016, 0.6028, 0.5879], ["S", "4e", 0.0388, 0.0085, 0.2871], ["S", "4e", 0.0699, 0.1067, 0.4992], ["S", "4e", 0.1218, 0.2033, 0.7156], ["S", "4e", 0.3926, 0.7297, 0.4542], ["S", "4e", 0.4257, 0.6625, 0.1856], ["S", "4e", 0.4665, 0.5455, 0.4032]], "relaxed_in": "r²SCAN", "starting_structure": "a measured one from the Crystallography Open Database"}, "ground_state": {"method": "r²SCAN", "program": "dft", "energy_above_hull_meV_per_atom": 3, "band_gap_eV": 1.15, "band_gap_with_spin_orbit_eV": 1.09, "magnetic_order": "antiferromagnetic"}, "notes_on_the_results": {"notes": ["With 2% less and more volume (steps of 0.02 in ln V), and the shape and atoms relaxed, in the same magnetic order, the pressure changes by +0.61 and −0.51 GPa, which is a bulk modulus of 28.1 GPa. Each 1% of volume changes a by 0.39%, b by 0.38% and c by 0.24%, and the angles too.", "The r²SCAN gap changes by −61 meV when squeezed and by +61 meV when stretched, so dE/d ln V is 3.05 eV and dE/dP is −108.6 meV per GPa.", "The least direct gap changes by −61 meV when squeezed and by +61 meV when stretched, so its dE/d ln V is 3.06 eV and its dE/dP is −109.1 meV per GPa.", "The integral of the spin density's size, which is 0.20 μB per atom, changes by −0.19% when squeezed and by +0.17% when stretched, so d ln m/d ln V is 0.09.", "The remaining notes are on the crystal's structure and ground state.", "Without a U, the gap in r²SCAN of a compound with moments on an open d shell can be several times too narrow."]}, "run_times": {"this_property": ["r²SCAN relaxation in a fixed cell, 9 runs (100 atoms, 20 k-points, spin-polarised): from 7.5 min (5 steps) to 23 min (8 steps) on 16 vCPUs (Intel Xeon), summing to 1.9 h.", "r²SCAN single point with band energies, 3 runs (100 atoms, 20 k-points, bands at 13 k-points, spin-polarised): 1.7 to 5.3 min each on 16 vCPUs, summing to 12 min.", "Together these used 34 vCPU-hours."]}}